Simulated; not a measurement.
{"formula": "Sr2RhAg3Sn4", "space_group": "P-4m2", "property": "Mössbauer parameters", "of": {"nucleus": "119Sn"}, "method": {"name": "r²SCAN", "program": "dft", "known_error": "In our tests its isomer shifts missed 27 measured ones by 0.12 mm/s on average, and its splittings were typically a quarter off, and too large for tin(II)."}, "notes": ["The parameters are for atoms at rest. Velocities are for the γ ray of 23.87 keV. The splitting has the sign of eQVzz, for the excited level's tabulated quadrupole moment Q of −132 mb (Stone, IAEA, INDC(NDS)-0833, 2021). A site's number counts its element's sites in the structure's order.", "The isomer shift is against CaSnO₃ or SnO₂, from the density at the nucleus by a straight line that is fitted to the measured shifts of 27 sites. How well it ranks similar crystals hasn't been tested.", "Spin–orbit coupling is left out, which can move the gradients at and beside Sn. In our tests it moved some heavy elements' by next to nothing, and Bi's in Bi₂Se₃ by over half."], "structure": {"cell": {"a": 4.663, "c": 11.37}, "sites": [["Sr", "2g", 0, 0.5, 0.2406], ["Rh", "1a", 0, 0, 0], ["Ag", "1b", 0.5, 0.5, 0], ["Ag", "2g", 0, 0.5, 0.6437], ["Sn", "1c", 0.5, 0.5, 0.5], ["Sn", "1d", 0, 0, 0.5], ["Sn", "2g", 0, 0.5, 0.8828]], "relaxed_in": "r²SCAN", "starting_structure": "a calculated one from the Alexandria database"}, "values": {"sites": {"Sn1": {"isomer_shift_mm_per_s": 2.21, "quadrupole_splitting_mm_per_s": 1.24, "Vzz_1e21_V_per_m2": -15.0, "asymmetry": 0, "Vzz_axis": "along c"}, "Sn2": {"isomer_shift_mm_per_s": 2.22, "quadrupole_splitting_mm_per_s": 1.27, "Vzz_1e21_V_per_m2": -15.3, "asymmetry": 0, "Vzz_axis": "along c"}, "Sn3": {"isomer_shift_mm_per_s": 1.76, "quadrupole_splitting_mm_per_s": 0.41, "Vzz_1e21_V_per_m2": -4.9, "asymmetry": 0.31, "Vzz_axis": "at right angles to c"}}, "mean_isomer_shift_mm_per_s": 1.99}, "ground_state": {"method": "r²SCAN", "program": "dft", "energy_above_hull_meV_per_atom": 75, "magnetic_order": "none"}, "notes_on_the_results": {"notes": ["By Löwdin's projections, Sn1's valence shell holds 1.52 s and 2.90 p electrons, of which the p orbital along the axis of Vzz holds 1.15 electrons, and the two across it 0.87 each on average; Sn2's valence shell holds 1.53 s and 2.90 p electrons, of which the p orbital along the axis of Vzz holds 1.15 electrons, and the two across it 0.87 each on average; Sn3's valence shell holds 1.40 s and 3.05 p electrons, of which the p orbital along the axis of Vzz holds 0.99 electrons, and the two across it 1.03 each on average. These counts move charge from anions to cations, so they compare only between sites with like neighbours, and to about 0.03 electron. In our tests such counts followed large changes of a gradient, but not always those of about 10%. In a few test crystals an s electron was worth about +3.6 mm/s of shift, and a p electron −0.4."]}, "run_times": {"this_property": ["r²SCAN single point with electric field gradients, 2 runs (10 atoms): 19 s (768 k-points) and 37 s (1,620 k-points) on 16 vCPUs (AMD EPYC).", "r²SCAN single point (10 atoms, 384 k-points): 51 s on 4 vCPUs (AMD EPYC).", "Together these used 18 vCPU-minutes."]}}